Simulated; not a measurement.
{"formula": "Cu2FeCrO4", "space_group": "P-3m1", "property": "magnetic ordering temperature, exchange couplings and magnons", "method": {"name": "r²SCAN+U (U = 2.5 eV on Fe and 1 eV on Cr) fit to collinear orders' energies, with a classical Monte Carlo", "program": "The DFT code and UppASD 6.0.2", "known_error": "On oxides and fluorides with a U it was mostly too low, and came within a quarter of the measured ordering temperature for 7 of 9 in our first test but only 1 of 11 in a second, where it gave 0.1 to 2 times the measured one, and it was far too high for a ferromagnetic iodide."}, "notes": ["These values belong to the calculated collinear order, which may well not be the real one, and another order would have others.", "The couplings are from the energies of collinear orders, with the relaxed crystal held. 18 runs were made, in cells of up to 32 atoms. The k-meshes have 56 to 225 points.", "The Curie–Weiss temperature is much rougher than an ordering temperature, and can have the wrong sign where couplings compete.", "With a U the couplings and magnons may still be too strong. Classical spins order too low, which can hide that in the temperature.", "The remaining notes are on the crystal's structure and ground state.", "r²SCAN binds monovalent Cu in oxides too weakly against divalent Cu and the metal, by about 0.1 eV for each Cu atom in our test against measurement. So it makes Cu₂O unstable against CuO and Cu, though the real one is stable.", "In our tests on oxides, the gap in r²SCAN with a U missed measured ones by 0.5 eV on average, and was about as often too wide as too narrow.", "r²SCAN+U can choose the wrong magnetic order, or give one to a crystal that really has none."], "caution": "Some of these results are doubtful; see the notes after them.", "values": {"curie_temperature_K": null}, "structure": {"cell": {"a": 3.012, "c": 11.391}, "sites": [["Cu", "2d", "1/3", "2/3", 0.2522], ["Fe", "1a", 0, 0, 0], ["Cr", "1b", 0, 0, 0.5], ["O", "2d", "1/3", "2/3", 0.0918], ["O", "2d", "1/3", "2/3", 0.4132]], "relaxed_in": "r²SCAN+U (U = 2.5 eV on Fe and 1 eV on Cr)", "starting_structure": "a calculated one from the Open Quantum Materials Database"}, "ground_state": {"method": "r²SCAN+U", "program": "dft", "energy_above_hull_meV_per_atom": 8, "magnetic_order": "ferrimagnetic", "kind_of_order_is_decided_in_this_method": false}, "notes_on_the_results": {"notes": ["The fit is too poor for any of the figures below to be given as a value. Such a misfit comes from couplings of more than two spins, from orbitals that are filled differently in different orders, or from longer couplings than could be fitted.", "They are fitted to E = −Σ J e·e over pairs of unit vectors, so a positive J favours parallel spins. There are 7 couplings, out to 6.0 Å, which take in those of longer bonds. Of the couplings, 4 are too small to tell from none, and taken as none. The fit misses the energies by 0.95 meV per spin, where those energies span 8.4 meV per spin. The spins are Fe 5.0 and Cr 3.0 μB, by the orders' net moments.", "The chief couplings in meV, each with the first atom's number of such neighbours: Fe–Fe +1.46 (6 at 3.01 Å), −1.71 (6 at 6.02 Å); Cr–Cr +1.00 (6 at 3.01 Å).", "All of one atom's couplings add up to: Fe −1.47, Cr +6.02 meV.", "Cooled in UppASD, the model ends in a spiral or canted state, 2.3 meV per spin below this order. That gain is 66.7% of the cooled state's energy. In that state the Fe–Fe pairs at 3.01 Å that are parallel in this order have a mean cosine of +0.39, and the Fe–Fe pairs at 6.02 Å that are parallel in this order have a mean cosine of −0.41.", "In a classical Monte Carlo (UppASD) the cooled state orders at 11 K, against 29 K in mean field. That state isn't the collinear order that was calculated. In one direction its order has next to no stiffness, since its layers or chains are hardly coupled or since couplings cancel, and a lone layer or chain of such spins never quite orders. So the Monte Carlo's figure is only an estimate: the temperature at which the order spreads across the finite sample that was simulated, or across one of its layers. Whether and where the real crystal orders would depend on its anisotropy and on quantum fluctuations, which are left out. The Curie–Weiss temperature is +2.0 K for these classical spins.", "With the same couplings, quantum spins that all had one S would have mean-field and Curie–Weiss temperatures (S + 1)/S times as large as these classical ones. But the model's moments differ in size, and if the real spins do too, no such factor holds.", "The remaining notes are on the crystal's structure and ground state.", "The magnetic order is undecided, since the lowest states are too close to rank with confidence.", "The gap depends on the order: in r²SCAN+U and on the same k-points, another state, with a net moment of 3.0 μB per formula unit, has a gap that is 0.20 eV wider."]}, "run_times": {"this_property": ["r²SCAN+U single point, 2 runs (8 atoms, 225 k-points, spin-polarised): 9 to 10 s each on 4 vCPUs (AMD EPYC).", "r²SCAN+U single point, 16 runs (spin-polarised): from 12 s (16 atoms, 120 k-points) to 57 s (32 atoms, 60 k-points) on 16 vCPUs, summing to 7.2 min.", "UppASD, classical Heisenberg Monte Carlo temperature scan with the model's ground state (2 spins and 9 couplings per cell, supercells of some thousands of spins): 34 s on 16 vCPUs (AMD EPYC).", "Together these used 2.1 vCPU-hours."]}}